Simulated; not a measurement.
{"formula": "Cu2ZnSnS4", "space_group": "I-42m", "property": "point defect", "of": {"defect": "N on S's site"}, "method": {"name": "HSE06 supercell at one k-point, with the atoms held where r²SCAN left them after a search in PBEsol, and corrected for its size", "program": "VASP 6.6.1, with our DFT code for the band gap and the permittivities, our DFT code for the step to the valence-band top, and pydefect 0.10.1 for the correction", "known_error": "Only two deep acceptors' levels were checked, which were 0.06 and 0.13 eV deeper than measured. Any check of this hybrid's levels against measurement, here or in the notes, used r²SCAN's step from the supercell's highest filled level to the valence-band top. None was repeated with the hybrid's own step, which is used here. That step is calculated in our DFT code, and is taken to be the same in VASP."}, "notes": ["Only the nearest neighbours are listed, so longer bonds may be left out.", "The remaining notes are on the crystal's structure and ground state.", "r²SCAN puts Cu's and Ag's filled d levels too high, so such a compound's gap is typically 0.6 to 1.1 eV too narrow, and can close."], "caution": "Some of these results are doubtful; see the notes after them.", "structure": {"cell": {"a": 5.404, "c": 10.855}, "sites": [["Cu", "4d", 0, 0.5, 0.25], ["Zn", "2a", 0, 0, 0], ["Sn", "2b", 0, 0, 0.5], ["S", "8i", 0.2424, 0.2424, 0.1328]], "relaxed_in": "r²SCAN", "starting_structure": "a calculated one from the Materials Project"}, "values": {"host_band_gap_eV": 1.16, "stable_charges": [0, -1], "transition_levels": [{"charges": "0/-1", "above_valence_band_eV": 0.51, "below_conduction_band_eV": 0.65}]}, "ground_state": {"method": "r²SCAN", "program": "our DFT code", "energy_above_hull_meV_per_atom": 5, "magnetic_order": "none"}, "notes_on_the_results": {"notes": ["Charges from +1 to −1 were calculated, in a supercell of 48 atoms whose images lie 10.1 Å apart. There, at one mean-value k-point, away from Γ, VASP relaxed six defect structures with PBEsol, and then, with r²SCAN, the best at each charge that the defect held. A relaxation stops, often at its first step in the second functional, once it is predicted to gain under 4 meV more in the first or 8 meV in the second, and that gain is counted. One that runs out of steps may have up to 50 meV left. The size correction (after Kumagai and Oba) uses a static permittivity of 10.5 to 11.2 by axis, from our DFT code's perturbation theory with r²SCAN. That functional gives this crystal a direct gap of only 0.33 eV, so the permittivity is a rough one, from a coarse k-mesh that avoids the points of high symmetry.", "VASP then ran HSE06 on three of the defect's structures and on the perfect cell, with the atoms held. Those are the states that were stable in r²SCAN or might become so, and the hybrid hasn't tested any other charge. The valence-band top is the perfect cell's highest level, moved by HSE06's own step from its k-point to the true top, and the gap of 1.2 eV is HSE06's by our DFT code. These values leave out spin–orbit coupling, which hardly changes the ground state's gap. The step from the perfect cell's highest filled level to the valence-band top is 0.37 eV, by two HSE06 runs in our DFT code on r²SCAN's structures: the perfect supercell at its one k-point, and the crystal's own cell on a k-mesh. Having only one k-point shifts that level, usually downwards through the exact exchange, and counting the step from it cancels that error.", "As the Fermi level rises through the gap, the defect's charge goes from 0 to −1. (0/−1) lies 0.51 eV above the valence-band top and 0.65 eV below the conduction-band bottom. No positive state was found to be stable in the gap.", "Counting from the valence-band top, the study from r²SCAN's energies, in the same gap, has (0/−1) at 0.75 eV. Not all of that study's levels are settled.", "At a charge of −1, it has 1 Zn at 1.97 Å, 2 Cu at 1.98 Å and 1 Sn at 2.04 Å, where S had 2 Cu at 2.30 Å, 1 Zn at 2.35 Å and 1 Sn at 2.44 Å. At a charge of 0, with one unpaired electron and 77% of the atoms' spin on two Cu and one N, it has 2 Cu at 1.95 Å, 1 Zn at 1.99 Å and 1 Sn at 2.07 Å, where S had 2 Cu at 2.30 Å, 1 Zn at 2.35 Å and 1 Sn at 2.44 Å.", "Another form of this crystal is 3 meV per atom lower, so this one may be unstable to a distortion that this supercell can't hold."]}, "run_times": {"this_property": ["Our DFT code, HSE06 single point with band energies (8 atoms, 5×5×5 k-mesh, bands at 1 k-point): 46 s on 16 vCPUs (AMD EPYC).", "Our DFT code, r²SCAN single point with band energies (8 atoms, 147 k-points, bands at 4 k-points): 7 s on 4 vCPUs (AMD EPYC).", "Our DFT code, r²SCAN DFPT permittivity and Born charges with their ground state (8 atoms, 75 k-points): 5.6 min on 4 vCPUs (AMD EPYC).", "Our DFT code, r²SCAN DFPT Γ-point phonons with their ground state (8 atoms, 75 k-points): 5.6 min on 16 vCPUs (AMD EPYC).", "pydefect, finite-size charge corrections, 11 runs: 2 to 3 s each on 4 vCPUs, summing to 26 s.", "Our DFT code, HSE06 single point of the perfect supercell for the step to the valence-band top (48 atoms, 1 k-point): 15 s on 16 vCPUs (Intel Xeon).", "Our DFT code, HSE06 single point with band edges for the step to the valence-band top (8 atoms, 125 k-points): 22 s on 16 vCPUs (Intel Xeon).", "Its runs, timed or not, include those on the perfect crystal, and the semilocal search for the defect's structures."]}}